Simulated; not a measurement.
{"formula": "Li5PtO5", "space_group": "C2/m", "property": "magnetic ground state among collinear orders", "method": {"name": "r²SCAN", "program": "dft", "known_error": "On oxides and halides that come out as metals without a U in our tests, it told rightly whether a magnet has a net moment or is an antiferromagnet in 25 of 44, and gave moments to 32 of 38 that have no magnetic order. Its competing phases and elements may have used any of our builds. Put on one zero, their energies agreed within 0.13 meV per atom in nine of ten, but about one magnetic run in fifty ended in another state."}, "notes": ["The moments are spins alone, and a site's is that within a sphere whose radius is about 0.4 of its atom's shortest bond.", "A label such as O1 counts that element's sites, in the structure's order.", "The values with spin–orbit coupling rest on a further run, with no atom moved and the spins started along c. All the others leave it out.", "Without a U, r²SCAN can turn an insulating oxide or halide with moments into a metal.", "The magnetic orders were compared without spin–orbit coupling, which is strong on Pt, and can change which is lowest.", "r²SCAN can give a metal moments that are too large, or that the real one lacks, and can choose the wrong order."], "caution": "Some of these results are doubtful; see the notes after them.", "structure": {"cell": {"a": 9.656, "b": 3.866, "c": 5.813, "beta": 108.24}, "sites": [["Li", "2a", 0, 0, 0], ["Li", "4i", 0.2896, 0, 0.1543], ["Li", "4i", 0.3052, 0, 0.6409], ["Pt", "2c", 0, 0, 0.5], ["O", "2d", 0, 0.5, 0.5], ["O", "4i", 0.1471, 0, 0.3241], ["O", "4i", 0.1549, 0, 0.8226]], "relaxed_in": "r²SCAN", "starting_structure": "a calculated one from the Alexandria database"}, "values": {"magnetic_order": "ferromagnetic", "kind_of_order_is_decided_in_this_method": true, "net_moment_μB_per_formula_unit": 1.0, "magnetisation_T": 0.11, "site_moments_μB": {"Pt": 0.36, "O1": 0.22, "O2": 0.07, "O3": 0.06}, "spin_polarisation_at_fermi_level_percent": -91, "whole_band_gap_of_the_insulating_spin_eV": 0.46, "with_spin_orbit": {"sizes_of_spin_moments_μB": {"Pt": 0.16, "O": 0.04}, "net_spin_moment_μB_per_formula_unit": 0.45}, "without_it_on_the_same_k_points": {"sizes_of_spin_moments_μB": {"Pt": 0.36, "O": {"from": 0.06, "to": 0.22}}, "net_spin_moment_μB_per_formula_unit": 1.0}, "list_of_orders": [{"order": "parallel spins", "energy_meV_per_magnetic_atom": 0}, {"order": "spins opposed in all of the Pt–Pt pairs at 5.20 Å and none at 5.81 Å", "energy_meV_per_magnetic_atom": 10.4}, {"order": "spins opposed in none of the Pt–Pt pairs at 5.20 Å and all at 5.81 Å", "energy_meV_per_magnetic_atom": 13.3}, {"order": "spins opposed in all of the Pt–Pt pairs at 5.20 Å and all at 5.81 Å", "energy_meV_per_magnetic_atom": 18.0}]}, "ground_state": {"method": "r²SCAN", "program": "dft", "energy_above_hull_meV_per_atom": 48}, "notes_on_the_results": {"notes": ["By their coarse meshes of k-points, the list's energies can be several meV off.", "The polarisation is averaged over about 0.1 eV, and is negative since it favours the minority spin.", "The pairs that O bridges at over 140° are Pt–O–Pt at 3.87 Å (180°).", "This is the lowest state found from eight collinear starts. The list's distances and energies, per Pt, are from rougher runs with fewer k-points, on the structure relaxed from parallel spins. With the full k-points, and relaxed only where that promised a gain, the best other state lies 8.6 meV per Pt higher. The list leaves out the state without moments, which lies at +40.", "It is a half-metal, with its gap in the majority spin. The polarisation's average reaches an edge of that gap, so the polarisation isn't a half-metal's 100% in the other spin, and the crystal may only be near one."]}}